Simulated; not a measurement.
{"material": "ZnO with Li on 8.33% of the cation sites and Sc on 8.33% of the cation sites, stress-free", "series": ["ZnO with 4 Li on cation sites and 4 X on cation sites, in a cell of 48 formula units, stress-free: the element X changes", "ZnO with n Li on cation sites and n Sc on cation sites, in a cell of 48 formula units, stress-free: the number n changes"], "method": "Plane-wave PAW DFT in our DFT code, with static nuclei, in a neutral periodic cell of 48 formula units, Zn40Li4Sc4O48. Structures were searched with the learned potential PET-MAD, which also proposed the steps, and relaxed on r²SCAN+rVV10's forces at the k-point (¼, ¼, ¼). Values in r²SCAN, PBEsol and LDA are each relaxed again in that functional, on its own lattice, and HSE06's are single points on the r²SCAN+rVV10 structures. Energies, gaps and charges are taken on four k-points that include Γ, after a search for lower electronic states, which also tries spin in the main method, and in the others if the gap is narrow. A gap is between the last filled and the first empty level there, a defect's included. The smooth cutoff is centred at 570 eV, or 510 eV in HSE06. The cell's size and c/a are free, and it keeps its hexagonal or cubic shape. The cations are in one fixed quasi-random arrangement. Coordinations are Hoppe's effective ones, with their weighted bond lengths. The layered structure is the wurtzite's own cell, relaxed with each column's mean buckling held at zero, so it needn't be a minimum. Rock salt and zinc blende have a quasi-random arrangement of their own. Two cells' levels are lined up by the mean electrostatic potential at their O atoms. There is no vibrational, surface or interface energy.", "known_errors": ["The checks against measurements give mean differences, for r²SCAN+rVV10 unless another method is named. Our marks were set beforehand. A value's is in brackets, and changes between compositions or stresses have to be within 50% of their size, with 80% going the right way.", "The lattice constant a, against AlScN and GaScN films: 0.8% off on 13 values (mark 1%); the changes are 31% off; 9 of 9 go the right way. This met our marks.", "The ratio c/a, against AlScN, AlBN, GaScN and ZnMgO films: 0.9% off on 20 values (mark 1.5%); the changes are 33% off; 12 of 12 go the right way. This met our marks.", "The HSE06 gap, against AlScN, AlBN, AlYN and ZnMgO films: 12% off on 13 values (mark 10%); the changes are 39% off; 7 of 8 go the right way. This missed our marks.", "The dopant's share past which rock salt is lower than wurtzite, against where it first appears in films: 33% off on 4 values (mark 25%). This missed our marks. It's 49% against 35 to 40% in AlScN, 37% against 58% in ZnMgO, and 19% against 30% in AlCrN.", "Other dopants weren't checked, nor the effects of vacancies or strain.", "VASP's r²SCAN+rVV10 differs by 1% on 7 energies (of 339 meV per formula unit on average).", "In undoped crystals, on 33 energies (of 350 meV per formula unit on average), the differences from the RPA are 3% for r²SCAN+rVV10, 5% for r²SCAN, 9% for PBEsol, 6% for LDA and 4% for HSE06.", "A doped cell's stress-free phases are searched twice, the second time harder. So a lower form may remain.", "Another quasi-random arrangement of the dopants changed 36 energies between phases by 5% on average, and 27 meV per formula unit at most."], "energy_over_the_wurtzite_phase_meV_per_formula_unit": {"layered hexagonal (held flat)": {"r²SCAN+rVV10": 46.2, "r²SCAN": 56.5, "PBEsol": 60.2, "LDA": 57.7, "HSE06": 65.9, "methods_agree_on_the_sign": "yes"}, "rock salt": {"r²SCAN+rVV10": 36.5, "r²SCAN": 87.6, "PBEsol": 104.6, "LDA": 86.5, "HSE06": 138.8, "methods_agree_on_the_sign": "yes"}, "zinc blende": {"r²SCAN+rVV10": 12.6, "r²SCAN": 12.9, "PBEsol": 8.5, "LDA": 7.2, "HSE06": 17.7, "methods_agree_on_the_sign": "yes"}}, "lowest_of_these": {"r²SCAN+rVV10": "wurtzite", "r²SCAN": "wurtzite", "PBEsol": "wurtzite", "LDA": "wurtzite", "HSE06": "wurtzite"}, "changes": {"from": "ZnO, stress-free", "the layered hexagonal (held flat) phase's energy over the wurtzite phase's, in meV per formula unit": {"r²SCAN+rVV10": -61.4, "r²SCAN": -62.3, "PBEsol": -61.5, "LDA": -66.7, "HSE06": -65.3, "methods_agree_on_the_sign": "yes"}, "the rock salt phase's energy over the wurtzite phase's, in meV per formula unit": {"r²SCAN+rVV10": -115.2, "r²SCAN": -118.3, "PBEsol": -119.6, "LDA": -130.2, "HSE06": -124.6, "methods_agree_on_the_sign": "yes"}, "the zinc blende phase's energy over the wurtzite phase's, in meV per formula unit": {"r²SCAN+rVV10": -4.8, "r²SCAN": -5.1, "PBEsol": -5.5, "LDA": -6.0, "HSE06": -5.2, "methods_agree_on_the_sign": "yes"}, "the wurtzite phase's gap, in eV": {"r²SCAN+rVV10": 0.27, "r²SCAN": 0.26, "PBEsol": 0.3, "LDA": 0.28, "HSE06": 0.2, "methods_agree_on_the_sign": "yes"}, "the wurtzite phase's last filled and first empty levels, in eV": {"HSE06": [0.08, 0.28]}}, "phases": {"wurtzite": {"search": "PET-MAD relaxed 51 starts, of which 51 kept this phase, and r²SCAN+rVV10 refined 2.", "r²SCAN+rVV10": {"a_A": 3.254, "c_A": 5.13, "c_over_a": 1.576, "mean_u": 0.3896, "least_and_most_buckling_of_a_column_A": [0.23, 0.62], "volume_per_cation_site_A3": 23.53, "by_element": {"Zn": {"coordination": 3.9, "bond_A": 1.965, "bader_charge_e": 1.28}, "Li": {"coordination": 3.7, "bond_A": 1.96, "bader_charge_e": 0.89}, "Sc": {"coordination": 4.1, "bond_A": 1.998, "bader_charge_e": 2.03}, "O": {"coordination": 4.0, "bond_A": 1.971, "bader_charge_e": -1.31}}}, "r²SCAN": {"a_A": 3.263, "c_A": 5.155}, "PBEsol": {"a_A": 3.255, "c_A": 5.161}, "LDA": {"a_A": 3.214, "c_A": 5.094}, "gap_eV": {"r²SCAN+rVV10": 1.48, "r²SCAN": 1.52, "PBEsol": 1.02, "LDA": 1.09, "HSE06": 2.77}}, "layered hexagonal (held flat)": {"r²SCAN+rVV10": {"a_A": 3.423, "c_A": 4.444, "c_over_a": 1.298, "mean_u": 0.5, "least_and_most_buckling_of_a_column_A": [0.0, 0.0], "volume_per_cation_site_A3": 22.55, "by_element": {"Zn": {"coordination": 4.4, "bond_A": 2.021, "bader_charge_e": 1.3}, "Li": {"coordination": 4.1, "bond_A": 2.035, "bader_charge_e": 0.9}, "Sc": {"coordination": 4.7, "bond_A": 2.032, "bader_charge_e": 2.04}, "O": {"coordination": 4.4, "bond_A": 2.025, "bader_charge_e": -1.33}}}, "r²SCAN": {"a_A": 3.43, "c_A": 4.468}, "PBEsol": {"a_A": 3.422, "c_A": 4.475}, "LDA": {"a_A": 3.383, "c_A": 4.409}, "gap_eV": {"r²SCAN+rVV10": 1.5, "r²SCAN": 1.55, "PBEsol": 1.05, "LDA": 1.13, "HSE06": 2.73}, "last_filled_and_first_empty_levels'_shifts_from_the_wurtzite_phase_eV": {"HSE06": [0.08, 0.04]}}, "rock salt": {"search": "PET-MAD relaxed 51 starts, of which 51 kept this phase, and r²SCAN+rVV10 refined 2.", "r²SCAN+rVV10": {"a_A": 4.262, "volume_per_cation_site_A3": 19.35, "by_element": {"Zn": {"coordination": 5.9, "bond_A": 2.125, "bader_charge_e": 1.33}, "Sc": {"coordination": 5.9, "bond_A": 2.104, "bader_charge_e": 2.06}, "Li": {"coordination": 5.8, "bond_A": 2.169, "bader_charge_e": 0.9}, "O": {"coordination": 5.9, "bond_A": 2.128, "bader_charge_e": -1.36}}}, "r²SCAN": {"a_A": 4.274}, "PBEsol": {"a_A": 4.27}, "LDA": {"a_A": 4.218}, "gap_eV": {"r²SCAN+rVV10": 2.08, "r²SCAN": 2.08, "PBEsol": 1.41, "LDA": 1.64, "HSE06": 3.27}, "last_filled_and_first_empty_levels'_shifts_from_the_wurtzite_phase_eV": {"HSE06": [-0.09, 0.4]}}, "zinc blende": {"search": "PET-MAD relaxed 51 starts, of which 51 kept this phase, and r²SCAN+rVV10 refined 2.", "r²SCAN+rVV10": {"a_A": 4.548, "volume_per_cation_site_A3": 23.52, "by_element": {"Zn": {"coordination": 4.0, "bond_A": 1.965, "bader_charge_e": 1.27}, "Sc": {"coordination": 4.0, "bond_A": 1.981, "bader_charge_e": 2.0}, "Li": {"coordination": 3.9, "bond_A": 1.962, "bader_charge_e": 0.89}, "O": {"coordination": 4.0, "bond_A": 1.968, "bader_charge_e": -1.3}}}, "r²SCAN": {"a_A": 4.563}, "PBEsol": {"a_A": 4.556}, "LDA": {"a_A": 4.498}, "gap_eV": {"r²SCAN+rVV10": 1.47, "r²SCAN": 1.51, "PBEsol": 1.02, "LDA": 1.1, "HSE06": 2.71}, "last_filled_and_first_empty_levels'_shifts_from_the_wurtzite_phase_eV": {"HSE06": [-0.08, -0.14]}}}, "r²SCAN+rVV10_structure_of_the_wurtzite_phase": {"cell_A": [[9.763, 0.0, 0.0], [0.0, 11.274, 0.0], [0.0, 0.0, 10.26]], "fractional_positions": {"Zn": "0.9986 0.9992 0.9960; 0.1682 0.2474 0.9980; 0.0036 0.1612 0.2525; 0.1661 0.4088 0.2533; 0.0013 0.9975 0.5021; 0.1690 0.2413 0.5040; 0.0018 0.1650 0.7496; 0.1724 0.4171 0.7517; 0.0043 0.5025 0.9967; 0.1597 0.7577 0.9911; 0.0003 0.6709 0.2599; 0.1671 0.9253 0.2574; 0.9966 0.4989 0.5111; 0.1685 0.7566 0.5073; 0.0026 0.6685 0.7488; 0.1722 0.9178 0.7429; 0.3369 0.0009 0.9934; 0.5022 0.2461 0.9931; 0.3343 0.1643 0.2519; 0.5001 0.4059 0.2509; 0.5005 0.2427 0.5066; 0.3379 0.1657 0.7456; 0.3363 0.4935 0.9947; 0.5014 0.7596 0.9871; 0.4992 0.9299 0.2533; 0.4942 0.7590 0.5099; 0.4973 0.9198 0.7468; 0.8307 0.2391 0.9944; 0.6639 0.1578 0.2463; 0.6639 0.9992 0.4986; 0.8317 0.2451 0.5069; 0.6617 0.1656 0.7531; 0.8318 0.4141 0.7612; 0.6609 0.4974 0.9870; 0.8345 0.7562 0.9940; 0.8333 0.9235 0.2474; 0.6694 0.4972 0.5171; 0.8346 0.7543 0.5095; 0.6622 0.6670 0.7528; 0.8301 0.9203 0.7554", "Li": "0.3343 0.0022 0.5016; 0.4998 0.4150 0.7548; 0.3334 0.6674 0.7494; 0.6657 0.9993 0.9984", "Sc": "0.3266 0.6707 0.2185; 0.3350 0.5014 0.5032; 0.8357 0.4114 0.2424; 0.6682 0.6726 0.2522", "O": "0.0009 0.0001 0.1900; 0.1652 0.2483 0.1920; 0.9984 0.1669 0.4436; 0.1630 0.4161 0.4463; 0.9988 0.9995 0.6932; 0.1664 0.2514 0.6944; 0.0018 0.1670 0.9424; 0.1669 0.4165 0.9458; 0.0040 0.5027 0.1964; 0.1544 0.7580 0.1928; 0.9995 0.6645 0.4495; 0.1660 0.9169 0.4444; 0.9986 0.4976 0.7007; 0.1690 0.7481 0.6962; 0.9985 0.6665 0.9438; 0.1669 0.9198 0.9386; 0.3311 0.0004 0.1875; 0.5017 0.2466 0.1898; 0.3345 0.1710 0.4398; 0.5061 0.4175 0.4434; 0.3337 0.0022 0.6894; 0.5014 0.2526 0.6936; 0.3324 0.1680 0.9407; 0.4986 0.4142 0.9463; 0.3333 0.4938 0.2043; 0.5034 0.7569 0.1947; 0.3330 0.6682 0.4258; 0.5003 0.9162 0.4411; 0.3319 0.5034 0.6902; 0.4979 0.7486 0.6973; 0.3313 0.6663 0.9966; 0.5005 0.9197 0.9386; 0.6673 0.9967 0.1894; 0.8350 0.2442 0.1927; 0.6685 0.1676 0.4389; 0.8331 0.4160 0.4376; 0.6678 0.0008 0.6888; 0.8340 0.2508 0.6966; 0.6664 0.1643 0.9428; 0.8351 0.4148 0.9606; 0.6649 0.5014 0.1954; 0.8368 0.7503 0.1935; 0.6664 0.6646 0.4452; 0.8335 0.9151 0.4402; 0.6709 0.5001 0.7033; 0.8319 0.7500 0.6986; 0.6666 0.6666 0.9525; 0.8336 0.9181 0.9445"}}, "run_times": ["one phase's search with PET-MAD, and its r²SCAN+rVV10 relaxations in our DFT code, 6 runs (96 atoms): 83 to 180 s each on 8 vCPUs (AMD EPYC 9755, Intel Xeon).", "one route's r²SCAN+rVV10 relaxations and elastic bands in our DFT code, with starts and steps from PET-MAD (96 atoms): 627 s on 8 vCPUs (AMD EPYC 9755).", "r²SCAN+rVV10 single points in our DFT code, with a search for lower electronic states and Bader charges (96 atoms): 1,468 s on 8 vCPUs (AMD EPYC 9755).", "the phases, bands and saddle relaxed again in r²SCAN, in our DFT code, with steps from PET-MAD (96 atoms): 702 s on 8 vCPUs (AMD EPYC 9755).", "r²SCAN single points in our DFT code, with a search for lower electronic states (96 atoms): 318 s on 8 vCPUs (AMD EPYC 9755).", "the phases, bands and saddle relaxed again in PBEsol, in our DFT code, with steps from PET-MAD (96 atoms): 459 s on 8 vCPUs (AMD EPYC 9755).", "PBEsol single points in our DFT code, with a search for lower electronic states (96 atoms): 108 s on 8 vCPUs (AMD EPYC 9755).", "the phases, bands and saddle relaxed again in LDA, in our DFT code, with steps from PET-MAD (96 atoms): 808 s on 8 vCPUs (AMD EPYC 9755).", "LDA single points in our DFT code, with a search for lower electronic states (96 atoms): 102 s on 8 vCPUs (AMD EPYC 9755).", "HSE06 single points in our DFT code, with a search for lower electronic states (96 atoms): 43 s on one H100."]}